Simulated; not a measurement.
{"formula": "EuHP4O12", "space_group": "P-1", "property": "electric field gradients and quadrupole couplings", "method": {"name": "r²SCAN", "program": "dft", "known_error": "In our tests on 74 crystals, none a known magnet or with a U, 83 quadrupole couplings lay typically 10% from the measured ones, but small ones can be far off, and in four salts with nearly degenerate d orbitals Fe's Mössbauer splittings were mostly 1.6 to 3 times too large."}, "notes": ["The gradients are for atoms at rest. Vzz is the tensor's principal value of largest size. A coupling is the size of eQVzz/h, for the isotope's tabulated quadrupole moment Q (Stone, IAEA, INDC(NDS)-0833, 2021). A site's number counts its element's sites in the structure's order.", "Spin–orbit coupling is left out, which can move the gradients at and beside Eu. In our tests it moved some heavy elements' by next to nothing, and Bi's in Bi₂Se₃ by over half.", "The gradients are those of the magnetic state, whose order, uneven filling of the orbitals or slight distortion can give a site a gradient or an asymmetry that the structure's symmetry forbids. Where it makes a site's atoms differ, the largest is given. An NQR line leaves out the hyperfine field of that order, which would split it.", "Our tests had no ²H. Where water or a CH₃, NH₃ or NH₄ group turns, a measured coupling is an average, and can be far smaller.", "The remaining notes are on the crystal's structure and ground state.", "r²SCAN puts Eu's filled 4f levels too high, which narrows the gap of a compound of divalent Eu or closes it, and its volume can be 5% too small. It also binds trivalent Eu too weakly, by about 0.6 eV for each Eu atom beyond its usual error, in our test against measurement.", "Beside the open 4f shell of trivalent Ce, Eu or Yb, the gap in r²SCAN usually opens at the 4f levels, and was 4 to 8 times too narrow in our tests on five oxides.", "r²SCAN can choose the wrong magnetic order, or give one to a crystal that really has none."], "caution": "Some of these results are doubtful; see the notes after them.", "structure": {"cell": {"a": 7.187, "b": 8.881, "c": 8.571, "alpha": 99.23, "beta": 106.48, "gamma": 112.24}, "sites": [["Eu", "2i", 0.095, 0.2599, 0.2652], ["H", "2i", 0.4903, 0.75, 0.86], ["P", "2i", 0.0702, 0.6568, 0.3792], ["P", "2i", 0.2097, 0.8935, 0.187], ["P", "2i", 0.3859, 0.4184, 0.7131], ["P", "2i", 0.424, 0.1511, 0.8703], ["O", "2i", 0.0567, 0.7609, 0.0209], ["O", "2i", 0.096, 0.6965, 0.5617], ["O", "2i", 0.1644, 0.5497, 0.3135], ["O", "2i", 0.1621, 0.8373, 0.3437], ["O", "2i", 0.1817, 0.4288, 0.7436], ["O", "2i", 0.1932, 0.0262, 0.8012], ["O", "2i", 0.2346, 0.0699, 0.2108], ["O", "2i", 0.3194, 0.3033, 0.5403], ["O", "2i", 0.4413, 0.4025, 0.2319], ["O", "2i", 0.4462, 0.8125, 0.9383], ["O", "2i", 0.4495, 0.9056, 0.228], ["O", "2i", 0.4615, 0.3344, 0.8558]], "relaxed_in": "r²SCAN", "starting_structure": "a measured one from the Crystallography Open Database"}, "values": {"sites": {"Eu": {"Vzz_1e21_V_per_m2": null}, "H": {"Vzz_1e21_V_per_m2": 2.96, "asymmetry": 0.11, "isotope": "2H", "quadrupole_coupling_size_MHz": 0.205, "highest_NQR_line_MHz": 0.159}, "P1": {"Vzz_1e21_V_per_m2": -7.74, "asymmetry": 0.58}, "P2": {"Vzz_1e21_V_per_m2": -7.25, "asymmetry": 0.67}, "P3": {"Vzz_1e21_V_per_m2": -7.47, "asymmetry": 0.53}, "P4": {"Vzz_1e21_V_per_m2": -5.66, "asymmetry": 0.56}, "O1": {"Vzz_1e21_V_per_m2": 8.26, "asymmetry": 0.18, "Vzz_axis": "towards a neighbouring P", "isotope": "17O", "quadrupole_coupling_size_MHz": 5.11, "highest_NQR_line_MHz": 1.52}, "O2": {"Vzz_1e21_V_per_m2": 8.75, "asymmetry": 0.2, "Vzz_axis": "towards a neighbouring P", "isotope": "17O", "quadrupole_coupling_size_MHz": 5.41, "highest_NQR_line_MHz": 1.61}, "O3": {"Vzz_1e21_V_per_m2": 8.48, "asymmetry": 0.12, "Vzz_axis": "towards a neighbouring P", "isotope": "17O", "quadrupole_coupling_size_MHz": 5.25, "highest_NQR_line_MHz": 1.57}, "O4": {"Vzz_1e21_V_per_m2": 13.6, "asymmetry": 0.34, "Vzz_axis": "at 23° to its shortest bond (to P)", "isotope": "17O", "quadrupole_coupling_size_MHz": 8.41, "highest_NQR_line_MHz": 2.47}, "O5": {"Vzz_1e21_V_per_m2": 13.5, "asymmetry": 0.35, "Vzz_axis": "at 24° to its shortest bond (to P)", "isotope": "17O", "quadrupole_coupling_size_MHz": 8.33, "highest_NQR_line_MHz": 2.44}, "O6": {"Vzz_1e21_V_per_m2": 8.51, "asymmetry": 0.09, "Vzz_axis": "towards a neighbouring P", "isotope": "17O", "quadrupole_coupling_size_MHz": 5.27, "highest_NQR_line_MHz": 1.58}, "O7": {"Vzz_1e21_V_per_m2": 8.64, "asymmetry": 0.16, "Vzz_axis": "towards a neighbouring P", "isotope": "17O", "quadrupole_coupling_size_MHz": 5.35, "highest_NQR_line_MHz": 1.6}, "O8": {"Vzz_1e21_V_per_m2": 8.21, "asymmetry": 0.22, "Vzz_axis": "towards a neighbouring P", "isotope": "17O", "quadrupole_coupling_size_MHz": 5.08, "highest_NQR_line_MHz": 1.51}, "O9": {"Vzz_1e21_V_per_m2": 8.47, "asymmetry": 0.26, "Vzz_axis": "towards a neighbouring P", "isotope": "17O", "quadrupole_coupling_size_MHz": 5.24, "highest_NQR_line_MHz": 1.55}, "O10": {"Vzz_1e21_V_per_m2": 12.4, "asymmetry": 0.9, "Vzz_axis": "at 34° to the line to its nearest atom, an H", "isotope": "17O", "quadrupole_coupling_size_MHz": 7.65, "highest_NQR_line_MHz": 2.06}, "O11": {"Vzz_1e21_V_per_m2": 14.2, "asymmetry": 0.3, "Vzz_axis": "at 20° to its shortest bond (to P)", "isotope": "17O", "quadrupole_coupling_size_MHz": 8.8, "highest_NQR_line_MHz": 2.59}, "O12": {"Vzz_1e21_V_per_m2": 14.1, "asymmetry": 0.29, "Vzz_axis": "at 20° to its shortest bond (to P)", "isotope": "17O", "quadrupole_coupling_size_MHz": 8.73, "highest_NQR_line_MHz": 2.58}}}, "ground_state": {"method": "r²SCAN", "program": "dft", "energy_above_hull_meV_per_atom": 0, "magnetic_order": "ferromagnetic", "kind_of_order_is_decided_in_this_method": false}, "notes_on_the_results": {"notes": ["In 10²¹ V/m², Vzz comes out as −7.7 (asymmetry 1.00) at Eu. That isn't given as a value, since the f shell isn't half full, and this calculation can't be relied on for which of its orbitals are filled.", "By Löwdin's projections, O11's p orbital along the axis of Vzz holds 1.47 electrons, and the two across it 1.81 each on average; O12's p orbital along the axis of Vzz holds 1.47 electrons, and the two across it 1.81 each on average; O4's p orbital along the axis of Vzz holds 1.47 electrons, and the two across it 1.81 each on average. These counts move charge from anions to cations, so they compare only between sites with like neighbours, and to about 0.03 electron. In our tests such counts followed large changes of a gradient, but not always those of about 10%.", "Where the asymmetry is near 1, Vzz's sign and axis say little.", "The remaining notes are on the crystal's structure and ground state.", "Its Eu has a moment of about 6 μB, which marks it as trivalent, or nearly so. The real trivalent ion has no moment in its ground state, since its orbital moment, which is left out here, cancels its spin. r²SCAN also puts its one empty majority-spin 4f level at or just above the Fermi level, which closes any real gap or makes it far too narrow.", "The magnetic order is undecided, since the lowest states are too close to rank with confidence."]}, "run_times": {"this_property": ["r²SCAN single point with electric field gradients (36 atoms, 96 k-points, spin-polarised): 2.2 min on 16 vCPUs (AMD EPYC).", "r²SCAN single point (36 atoms, 96 k-points, spin-polarised): 2.8 min on 16 vCPUs (AMD EPYC).", "Together these used 81 vCPU-minutes."]}}